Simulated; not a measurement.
{"formula": "Nb4SnC2Se", "space_group": "P-6m2", "property": "relaxed structure and formation energy", "method": {"name": "r²SCAN", "program": "dft", "known_error": "On alloys and other crystals with few anions or none in our tests, it missed measured formation enthalpies by 0.05 eV per atom and volumes by 1.5% on average. Its competing phases and elements may have used any of our builds. Put on one zero, their energies agreed within 0.13 meV per atom in nine of ten, but about one magnetic run in fifty ended in another state."}, "notes": ["A learned potential took the relaxation's first steps, and DFT finished it. No distortion of lower symmetry was looked for, except any that an order of spins or orbitals brings, so the crystal may be unstable against one.", "The values with spin–orbit coupling rest on a further run, with no atom moved. All the others leave it out.", "The hull is built from a list of measured and predicted phases of these elements, in the same method. Most of those were relaxed by a learned potential and then loosely by DFT, which in a few left the potential's cell as it was.", "In our tests the cohesive energies of 22 transition metals missed by 0.4 eV per atom on average, and a compound carries its elements' errors in proportion.", "The states at the Fermi level are averaged over about 0.1 eV.", "A label such as Nb1 counts that element's sites, in the structure's order.", "Our list of phases has no other structure of this formula, so none was compared."], "structure": {"cell": {"a": 3.324, "c": 12.849}, "sites": [["Nb", "2g", 0, 0, 0.3499], ["Nb", "2h", "1/3", "2/3", 0.1795], ["Sn", "1a", 0, 0, 0], ["C", "2i", "2/3", "1/3", 0.264], ["Se", "1d", "1/3", "2/3", 0.5]], "relaxed_in": "r²SCAN", "before_relaxation": {"source": "a calculated one from the Open Quantum Materials Database", "space_group": "P-6m2", "cell": {"a": 3.317, "c": 13.044}, "sites": [["Nb", "2g", 0, 0, 0.3507], ["Nb", "2h", "1/3", "2/3", 0.1788], ["Sn", "1a", 0, 0, 0], ["C", "2i", "2/3", "1/3", 0.2636], ["Se", "1d", "1/3", "2/3", 0.5]]}}, "values": {"formation_energy_eV_per_atom": -0.63, "energy_above_hull_meV_per_atom": 32, "cohesive_energy_eV_per_atom": 6.47, "band_gap_eV": 0.0, "states_at_fermi_level_per_eV_per_atom": 0.39, "unenhanced_sommerfeld_coefficient_mJ_per_K2_per_mol_of_atoms": 0.92, "density_g_per_cm3": 8.01, "volume_Å3_per_atom": 15.37, "magnetic_order": "none", "formation_energy_with_spin_orbit_eV_per_atom": -0.63, "band_gap_with_spin_orbit_eV": 0.0, "states_at_fermi_level_with_spin_orbit_per_eV_per_atom": 0.39, "dimensions_of_bonding": 3, "is_polar": false, "nearest_neighbours_Å": {"Nb–C": 2.21, "Nb–Se": 2.72, "Nb–Sn": 3.0}, "neighbours": {"Nb1": "3 C at 2.21 Å, 3 Se at 2.72 Å and 9 Nb (3 at 2.91 and 6 at 3.32 Å) [NbC₃Se₃ octahedron, angles 75 to 97°]", "Nb2": "3 C at 2.21 Å, 9 Nb (3 at 2.91 and 6 at 3.32 Å) and 3 Sn at 3.00 Å", "Sn": "6 Nb at 3.00 Å and 6 Sn at 3.32 Å [anticuboctahedron]", "C": "6 Nb at 2.21 Å", "Se": "6 Nb at 2.72 Å"}, "lowest_mixture_of_other_formulas": [{"formula": "Nb2SnC", "space_group": "P6_3/mmc", "share_of_atoms": 0.5, "formation_energy_eV_per_atom": -0.486, "structure_is_from": "the Materials Project"}, {"formula": "Nb6C5", "space_group": "C2/m", "share_of_atoms": 0.258, "formation_energy_eV_per_atom": -0.699, "structure_is_from": "the Materials Project"}, {"formula": "Nb3Se4", "space_group": "P6_3/m", "share_of_atoms": 0.219, "formation_energy_eV_per_atom": -1.028, "structure_is_from": "the Materials Project"}, {"formula": "Nb2C", "space_group": "Pnma", "share_of_atoms": 0.023, "formation_energy_eV_per_atom": -0.591, "structure_is_from": "the Materials Project"}], "energy_above_that_mixture_meV_per_atom": 32}, "notes_on_the_results": {"notes": ["Through its 3 C and 3 Se, Nb1 shares a face with 1 Nb, edges with 9 Nb, and corners with 9 Nb (Nb–C/Se–Nb 139 to 180°). Through its 3 C, Nb2 shares edges with 3 Nb, and corners with 9 Nb (Nb–C–Nb 98 to 180°). That count leaves out Sn.", "The formation energy is relative to bcc Nb, grey Sn, graphite and trigonal Se.", "No lower state came from starting with parallel spins."]}, "run_times": {"relaxation_and_ground_state": ["The learned potential PET-MAD, first guess at the structure, which DFT may not use (8 atoms): 12 s on 4 vCPUs (AMD EPYC).", "r²SCAN single point, 5 runs (8 atoms): from 8 s (363 k-points, light settings) to 17 s (900 k-points) on 4 vCPUs (AMD EPYC), summing to 65 s.", "r²SCAN relaxation (8 atoms, 363 k-points, 5 steps): 21 s on 4 vCPUs (AMD EPYC).", "r²SCAN relaxation (8 atoms, 900 k-points, 6 steps): 14 s on 16 vCPUs (AMD EPYC).", "r²SCAN single point with band energies (8 atoms, 432 k-points, bands at 150 k-points): 26 s on 4 vCPUs (AMD EPYC).", "r²SCAN single point with density of states (8 atoms, 243 k-points, 1,944-point k-mesh for the density of states): 24 s on 4 vCPUs (AMD EPYC).", "r²SCAN+SOC single point with density of states (8 atoms, 243 k-points, 1,944-point k-mesh for the density of states): 20 s on 16 vCPUs (AMD EPYC).", "Together these used 19 vCPU-minutes."]}}